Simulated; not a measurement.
{"title": "On Cu(111) with an adatom, one Cu atom takes 2 Cl and then 1 N₂H₄", "sort": "ligands on a metal's adatom", "process": "A model of a step in thermal atomic layer etching. Materials and reagents are varied systematically, so this pair needn't be a known or workable etch.", "surface": "Cu(111) with an adatom. The reacting atom is the added Cu. It starts with 3 Cu as neighbours.", "notation": "Each energy is that of its equation's right side less the left, so it's negative where energy is released. What isn't in square brackets is a gas.", "series": [{"series": "On metals with an adatom, a metal atom takes 2 Cl and then 1 N₂H₄", "what_changes": "the surface", "here": "Cu(111) with an adatom"}, {"series": "On a face-centred cubic metal's (111) face with an adatom, a metal atom takes 2 Cl and then 1 N₂H₄", "what_changes": "the metal", "here": "Cu"}, {"series": "On Cu(111) with an adatom, one Cu atom takes 2 Cl and then 1 of a neutral base", "what_changes": "the ligand", "here": "N₂H₄"}, {"series": "On Cu(111) with an adatom, one Cu atom takes 2 Cl and then one N₂H₄ after another", "what_changes": "their number", "here": 1}], "method": {"slab": "The slab was cut from the crystal at r²SCAN+rVV10's lattice, with 3 atomic layers, of which the lowest is held at the bulk's places. One further atom sits where the crystal would go on. For this record DFT relaxed all but the 25 held atoms of the slab's 76 (Cu₇₆), in a periodic cell of 12.59 by 12.59 Å at 60° (1.37 nm²) that is 25 Å high.", "dft": "Plane-wave PAW DFT in our DFT code, with a cutoff of 570 eV (around which the plane waves fade out), a 3×3 mesh of k-points centred on Γ, Gaussian smearing of 0.1 eV and a dipole correction. Each gas is one molecule in a box, at the same cutoff. Structures were converged on r²SCAN+rVV10's own forces, to 0.03 eV/Å unless a doubt says otherwise, by our optimiser, in which a learned potential only chooses the next point. Each energy is then a single point with a search for lower electronic states, magnetic ones included. The values in rev-vdW-DF2 and RPBE are such single points on r²SCAN+rVV10's structures, and not those methods' own minima or saddles. RPBE has no dispersion term, so can put a state that dispersion binds, as it does a large adsorbed molecule, far too high.", "search": "Each changed surface was searched with the potential PET-MAD-S 1.6, learned from r²SCAN without spin, with D3(BJ) added, in 144 relaxations from random starts, short hot dynamics and ligands placed anew. The lowest forms were then annealed and ranked again by a second learned potential, for further starts. Only forms in which every ligand is whole and bonded to the reacting atom, and no other metal atom has moved by over 1.6 Å, were counted. Each ligand also had to be no more than 0.3 Å further from the adatom than from the terrace. Molecules' shapes and spins were searched with the learned potential OrbMol-v2. DFT relaxed the lowest one or few of each, and its own lowest is given. A lower form may exist.", "crystal": "The bulk crystal is Cu in the space group Fm-3m, relaxed in r²SCAN+rVV10, with a 22×22×22 mesh of k-points."}, "known_errors": ["This sort of step hasn't been checked against measurements on surfaces.", "A search with twice the effort and another seed led DFT to a form of one of the changed surfaces over 0.1 eV lower in 11 of 46 repeated cases (by up to 1.33 eV). Those repeats were made without any deeper search. On halides, slabs with 1.5 to 2.1 times the atoms changed 12 cases' energies by 0.076 eV on average (2.1% of their mean size), and by at most 0.22. VASP, on the same structures and where it found the same total moments, changed 26 cases' energies by 0.035 eV on average (1.3% of their mean size), and by at most 0.18. A finer k-mesh changed 24 cases' energies by 0.007 eV on average (0.2% of their mean size), and by at most 0.08.", "Molecules and crystals passed our check of the changes between like cases, against measured or tabulated enthalpies, which include the vibrations that these energies lack. r²SCAN+rVV10's mean errors, with their shares of the enthalpies' mean size, were 0.17 eV (5%) for 19 sublimations of halides, 0.10 eV (9%) for 13 gaseous dimers and adducts, 0.31 eV (33%) for 9 gas reactions that each exchange two to four F for Cl (half of it from InF₃ alone) and 0.33 eV (35%) for 4 reactions that form gaseous acetylacetonates. In the first two groups its values mostly lie above the enthalpies. On r²SCAN+rVV10's structures the four shares were 4, 8, 50 and 52% in HSE06-D3(BJ); 11, 10, 39 and 46% in rev-vdW-DF2; 43, 42, 41 and 53% in RPBE; 4, 5, 35 and 24% in ωB97M-V.", "Energies are electronic ones, extrapolated to no smearing, with no zero-point, thermal or entropy terms and no spin–orbit coupling. They hold for this slab and coverage, and the slab's size wasn't varied for this case.", "These are differences between minima. No barrier was calculated, nor any decomposition of the ligands, and each gas is the one written molecule, though some would condense or form larger ones."], "values": [{"quantity": "energy to take up the last ligand", "definition": "[the surface with 2 Cl on its Cu atom] + N₂H₄ → [the surface with 2 Cl and 1 N₂H₄ on its Cu atom]", "eV": {"r²SCAN+rVV10": -1.33, "rev-vdW-DF2": -1.09, "RPBE": -0.22}, "agreement": "The 2 methods with dispersion agree on the sign, and span 0.24 eV, or 18% of r²SCAN+rVV10's value. RPBE, without dispersion, has the same sign as r²SCAN+rVV10."}, {"quantity": "energy for the atom to leave with its ligands", "definition": "[the surface with 2 Cl and 1 N₂H₄ on its Cu atom] → [the surface without its Cu atom] + CuCl₂(N₂H₄)", "eV": {"r²SCAN+rVV10": 3.27, "rev-vdW-DF2": 2.81, "RPBE": 1.15}, "agreement": "The 2 methods with dispersion agree on the sign, and span 0.46 eV, or 14% of r²SCAN+rVV10's value. RPBE, without dispersion, has the same sign as r²SCAN+rVV10."}, {"quantity": "energy of the whole removal from this site", "definition": "[the starting surface] + 2 HCl + N₂H₄ → [the surface without its Cu atom] + CuCl₂(N₂H₄) + H₂", "eV": {"r²SCAN+rVV10": -0.99, "rev-vdW-DF2": -0.73, "RPBE": -0.71}, "agreement": "The 2 methods with dispersion agree on the sign, and span 0.26 eV, or 26% of r²SCAN+rVV10's value. RPBE, without dispersion, has the same sign as r²SCAN+rVV10."}, {"quantity": "energy of the whole removal from the bulk crystal", "definition": "[one Cu atom's share of the bulk crystal] + 2 HCl + N₂H₄ → CuCl₂(N₂H₄) + H₂", "eV": {"r²SCAN+rVV10": -0.02, "rev-vdW-DF2": 0.09, "RPBE": 0.01}, "agreement": "The 2 methods with dispersion lie on both sides of zero, and span 0.11 eV."}], "states": {"about": "All of these are r²SCAN+rVV10's, unless a key names another method. An atom's number is its place in the cell, and a bonded neighbour is any atom within about 1.3 times the sum of the covalent radii. Atoms' moments are Hirshfeld's. Where a molecule has no bound empty level, its LUMO is a state of its box. A d band's centre is taken from 10 eV below the Fermi level to 5 eV above. The dipole is the whole cell's, and is positive where its positive end is on top. Numbers differ from state to state. Positions are those of the reacting atom, its ligands and their bonded neighbours, or of the atoms around a vacancy, with the vacuum along +z.", "each": [{"state": "the starting surface", "formula": "Cu₇₆", "bonded_neighbours_Å": {"Cu76": "Cu64 2.35, Cu68 2.35, Cu63 2.36"}, "bonds_that_tie_it_to_the_surface_Å": {"Cu76": [2.35, 2.35, 2.36]}, "bader_charges_e": {"Cu76": 0.03}, "work_function_eV": 4.63, "d_band_centres_from_the_fermi_level_eV": {"Cu76": -1.97}, "dipole_e_Å": 0.21, "positions_Å": "Cu63 7.53 4.35 10.07; Cu64 10.09 4.35 10.07; Cu68 8.81 6.57 10.07; Cu76 8.82 5.09 11.90"}, {"state": "the surface with 2 Cl on its Cu atom", "formula": "Cu₇₆Cl₂", "other_starts_relaxed_by_dft_lie_higher_by_eV": [0.05, 0.05, 0.05], "bonded_neighbours_Å": {"Cu76": "Cl77 2.14, Cl78 2.14, Cu65 2.48, Cu64 2.48"}, "bonds_that_tie_it_to_the_surface_Å": {"Cu76": [2.48, 2.48]}, "ligands'_bonds_to_metal_atoms_Å": ["Cl: Cl77–Cu69 2.35, Cl77–Cu76 2.14", "Cl: Cl78–Cu60 2.34, Cl78–Cu76 2.14"], "rise_from_its_starting_place_Å": 0.23, "bader_charges_e": {"Cu76": 0.55, "Cl77": -0.54, "Cl78": -0.54, "sum over the ligands": -1.08}, "work_function_eV": 4.95, "d_band_centres_from_the_fermi_level_eV": {"Cu76": -2.64}, "dipole_e_Å": -0.1}, {"state": "the surface with 2 Cl and 1 N₂H₄ on its Cu atom", "formula": "Cu₇₆N₂H₄Cl₂", "other_starts_relaxed_by_dft_lie_higher_by_eV": [0.0, 0.0, 0.0], "bonded_neighbours_Å": {"Cu76": "N79 2.17, Cl78 2.22, Cl77 2.27, Cu59 2.44, Cu54 2.48, Cu55 2.71"}, "bonds_that_tie_it_to_the_surface_Å": {"Cu76": [2.44, 2.48, 2.71]}, "ligands'_bonds_to_metal_atoms_Å": ["Cl: Cl77–Cu55 2.42, Cl77–Cu76 2.27", "Cl: Cl78–Cu58 2.34, Cl78–Cu76 2.22", "N₂H₄: N79–Cu76 2.17, N80–Cu60 2.14"], "rise_from_its_starting_place_Å": 0.16, "bader_charges_e": {"Cu76": 0.56, "Cl77": -0.6, "Cl78": -0.58, "N79": -0.72, "sum over the ligands": -1.05}, "work_function_eV": 4.11, "d_band_centres_from_the_fermi_level_eV": {"Cu76": -2.33}, "dipole_e_Å": 0.55, "positions_Å": "Cu54 7.51 -0.02 10.02; Cu55 10.05 -0.01 10.13; Cu58 6.30 2.18 10.22; Cu59 8.81 2.24 9.97; Cu60 11.34 2.20 10.22; Cu76 8.46 1.02 12.06; Cl77 9.71 -0.85 12.37; Cl78 6.45 1.85 12.53; N79 9.92 2.42 12.85; N80 11.22 2.08 12.35; H81 9.67 3.33 12.45; H82 9.93 2.51 13.87; H83 11.95 2.64 12.80; H84 11.38 1.10 12.58"}, {"state": "N₂H₄", "formula": "N₂H₄", "other_starts_relaxed_by_dft_lie_higher_by_eV": [0.12], "bader_charges_e": {"N1": -0.69}}, {"state": "the surface without its Cu atom", "formula": "Cu₇₅", "work_function_eV": 4.79, "dipole_e_Å": 0.0}, {"state": "CuCl₂(N₂H₄)", "formula": "CuN₂H₄Cl₂", "bonded_neighbours_Å": {"Cu1": "N4 1.98, Cl3 2.10, Cl2 2.11"}, "bader_charges_e": {"Cu1": 0.91, "Cl2": -0.62, "Cl3": -0.6, "N4": -0.69}, "moments_muB": {"molecule": 1.0, "Cu1": 0.57, "N4": 0.15, "Cl3": 0.11}, "homo_lumo_gap_eV": {"r²SCAN+rVV10": 1.4}, "positions_Å": "Cu1 8.05 6.94 8.04; Cl2 6.26 6.97 6.91; Cl3 9.78 6.28 9.01; N4 8.20 8.88 8.38; N5 8.16 9.74 7.23; H6 7.44 9.16 8.99; H7 9.07 9.06 8.89; H8 8.99 9.54 6.69; H9 7.37 9.41 6.68"}, {"state": "HCl", "formula": "HCl", "bonded_neighbours_Å": {"H1": "Cl2 1.28"}, "bader_charges_e": {"H1": 0.29, "Cl2": -0.29}}, {"state": "H₂", "formula": "H₂", "bonded_neighbours_Å": {"H1": "H2 0.74"}, "bader_charges_e": {"H1": 0.0, "H2": 0.0}}]}, "run_times": ["r²SCAN+rVV10 relaxation in our DFT code, with the learned potential PET-MAD choosing the steps, 10 runs (75 to 84 atoms): 133 to 650 s each on 16 vCPUs (AMD EPYC, Intel Xeon).", "r²SCAN+rVV10 single point in our DFT code, with a search for lower electronic states, 10 runs (75 to 84 atoms): 707 to 1,555 s each on 16 vCPUs (AMD EPYC, Intel Xeon).", "rev-vdW-DF2 single point in our DFT code, with a search for lower electronic states, 4 runs (75 to 84 atoms): 453 to 581 s each on 16 vCPUs (AMD EPYC, Intel Xeon).", "RPBE single point in our DFT code, with a search for lower electronic states, 4 runs (75 to 84 atoms): 317 to 542 s each on 16 vCPUs (AMD EPYC, Intel Xeon).", "search for low forms with the learned potential PET-MAD and D3(BJ), 4 runs (75 to 84 atoms): 956 to 2,129 s each on 16 vCPUs (AMD EPYC, Intel Xeon).", "anneals by molecular dynamics, and relaxations with a learned potential, and not DFT, 3 runs (75 to 84 atoms): 93 to 137 s each on one shared H100.", "search for a molecule's low forms with the learned potential OrbMol-v2, 4 runs (2 to 9 atoms): 9 to 27 s each on 8 vCPUs (AMD EPYC).", "r²SCAN+rVV10 relaxation of a molecule in our DFT code, with the learned potential OrbMol-v2 choosing the steps, 5 runs (2 to 9 atoms): 10 to 93 s each on 16 vCPUs (AMD EPYC).", "r²SCAN+rVV10 single point of a molecule in our DFT code, with a search for lower electronic states, 4 runs (2 to 6 atoms): 27 to 37 s each on 8 vCPUs (AMD EPYC).", "rev-vdW-DF2 single point of a molecule in our DFT code, with a search for lower electronic states, 3 runs (2 to 6 atoms): 16 to 45 s each on 8 vCPUs (AMD EPYC).", "RPBE single point of a molecule in our DFT code, with a search for lower electronic states, 3 runs (2 to 6 atoms): 8 to 24 s each on 8 vCPUs (AMD EPYC).", "r²SCAN+rVV10 single point of a molecule in our DFT code, with a search for lower electronic states (9 atoms): 72 s on 16 vCPUs (Intel Xeon).", "rev-vdW-DF2 single point of a molecule in our DFT code, with a search for lower electronic states (9 atoms): 27 s on 16 vCPUs (AMD EPYC).", "RPBE single point of a molecule in our DFT code, with a search for lower electronic states (9 atoms): 39 s on 16 vCPUs (Intel Xeon).", "r²SCAN+rVV10 single point of the bulk crystal in our DFT code, with a search for lower electronic states (1 atoms): 5 s on 16 vCPUs (AMD EPYC).", "rev-vdW-DF2 single point of the bulk crystal in our DFT code, with a search for lower electronic states (1 atoms): 6 s on 16 vCPUs (AMD EPYC).", "RPBE single point of the bulk crystal in our DFT code, with a search for lower electronic states (1 atoms): 5 s on 16 vCPUs (AMD EPYC)."]}